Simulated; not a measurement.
{"formula": "Ca2MgWO6", "space_group": "P2_1/c", "property": "barrier to an ion's migration", "of": {"ion": "O", "charge": -2, "mechanism": "vacancy", "path": "the easiest that leads in all three directions"}, "method": {"name": "r²SCAN in a supercell, on paths from nudged elastic bands in the learned potential PET-MAD", "program": "The DFT code, with UPET 0.3.1 and ASE 3.30 for the paths", "known_error": "For doubly charged ions in crystals without moments we have compared only four barriers with measurements, which plain r²SCAN missed by 0.1 to 0.3 eV, three of them too low."}, "notes": ["The barrier is the least energy, above the lowest form of one isolated vacancy, at which the hops that were found join into one network in three directions. The energy to make the vacancy, its binding to other defects, and zero-point motion are left out.", "The supercell has 80 atoms and repeats every 10.8 Å, with the crystal's lattice held. The vacancy is made by removing O²⁻, against a uniform background charge, so no polaron goes with it.", "The potential's own figures and the size corrections come from structures that the learned potential PET-MAD relaxed and DFT didn't. The potential was trained on r²SCAN, and has no notion of charge.", "Each energy has its own size correction, for the strain between the defect and its periodic copies, which the potential finds in a cell of 320 atoms. By a sum over point charges, the charge's interaction with its copies makes the barrier too high by about 0.5 eV divided by the static permittivity, which wasn't calculated.", "An element's sites are numbered in the order in which the structure lists them.", "The search follows a limited number of forms and hops, and can miss a lower path.", "Fixed settings of the search for hops, unless a run says otherwise: BFGS relaxes the defect's forms to 0.015 eV/Å or for 150 steps, whichever comes first. Each hop is first relaxed halfway along, in up to 5 of the roomiest ways past the atoms in between. Only hops that may bear on a barrier, and a few more, get a band, by one of those ways. Another way gets one only if its middle lies below that band's top, so a lower way can be missed. A band starts with 5 to 9 images between its ends, and has springs of 1 eV/Å² and the improved tangent. FIRE moves it to 0.3 eV/Å or for 25 steps, and then, with its top image climbing and looser limits for the others, to 0.04 eV/Å or for 80 steps. A band that passes a resting place is split there. A top image that hasn't settled is then moved on its own, by BFGS. A hop is given up if its ends relax to other places, if over 0.12 eV/Å is left on its top image, or if an atom jumps over 2.2 Å between images. In a larger cell BFGS relaxes each form and saddle to 0.01 eV/Å or for 110 steps, with a saddle kept from moving along its unstable mode, or along its band if none is found. It counts as lost there if its fastest atom's distance to one of its 4 nearest neighbours changes by over 0.3 Å. Any band still running 120 minutes into the search is stopped, and so is any relaxation at 180 minutes.", "Fixed settings of the denser bands in PET-MAD: up to 12 hops that still have no saddle, and may decide the easiest path or the barrier that was asked for, get such bands from two starts, and keep the lower. Those have 7 to 35 images between their ends, whatever number the run has set, and springs of 5 eV/Å². FIRE moves them whole for up to 250 steps, and only then do their top images climb, by BFGS. They are given up 220 minutes into the search, and in this potential the search's other two limits on time are 180 minutes longer than usual.", "Fixed settings of DFT's correction of a hop: it takes up to 10 quasi-Newton steps, which start from the potential's force constants and move no atom over 0.2 Å. They end once the next is predicted to change the energy by under 0.02 eV, or 0.06 after the last that is allowed, and that change is added. A saddle whose first forces reach 0.15 eV/Å (rms) is also tested by a step off it, if any step is left.", "The values leave out spin–orbit coupling.", "The remaining notes are on the crystal's structure and ground state.", "In a wide-gap oxide of Ti, V, Nb, Ta, Mo or W, the gap in r²SCAN is typically 0 to 15% below the measured edge of absorption, by our tests."], "caution": "Some of these results are doubtful; see the notes after them.", "structure": {"cell": {"a": 5.402, "b": 5.556, "c": 9.396, "beta": 124.95}, "sites": [["Ca", "4e", 0.2362, 0.0509, 0.7478], ["Mg", "2a", 0, 0, 0], ["W", "2d", 0.5, 0, 0.5], ["O", "4e", 0.17, 0.1953, 0.4563], ["O", "4e", 0.2589, 0.7162, 0.4509], ["O", "4e", 0.3483, 0.0276, 0.2595]], "relaxed_in": "r²SCAN", "starting_structure": "a measured one from the Crystallography Open Database"}, "values": {"barrier_in_all_three_directions_eV": 1.48, "hops_calculated_in_DFT": [{"between": "O2 and O3", "length_Å": 2.89, "saddle_above_the_lowest_form_eV": 1.36}, {"between": "O3 and O1", "length_Å": 2.88, "saddle_above_the_lowest_form_eV": 1.48}, {"between": "O2 and O1", "length_Å": 2.95, "saddle_above_the_lowest_form_eV": 1.56}], "energy_above_the_lowest_form_eV": {"O2": 0.0, "O3": 0.07, "O1": 0.09}, "neighbours_of_the_moving_ion": {"at_the_limiting_saddle": "1 Mg at 1.89 Å and 2 Ca at 2.19 Å", "nearest_other_atom_there": "O at 2.70 Å", "nearest_Mg_there_had_they_not_moved": "1.75 Å", "nearest_Mg_when_it_is_on_its_lattice_site": "1 at 2.08 Å"}, "size_correction_in_the_barrier_eV": 0.02, "by_the_learned_potential_alone": {"barrier_in_all_three_directions_eV": 1.5, "energies_along_the_limiting_hop_without_size_correction_eV": [0.07, 0.27, 0.64, 1.24, 1.48, 0.65, 0.09], "limiting_hop_bows_by_Å": 0.3}}, "ground_state": {"method": "r²SCAN", "program": "dft", "energy_above_hull_meV_per_atom": 0, "magnetic_order": "none"}, "notes_on_the_results": {"notes": ["As the potential relaxes it, without DFT, the vacancy is lowest at O2. It is 0.07 eV higher at O3 and 0.10 eV higher at O1.", "The path also needs 3 other kinds of hop, with lower saddles, which this calculation left to the potential.", "On the potential's vacancy and saddle, r²SCAN found forces of 0.20 eV/Å (rms). Relaxing them in r²SCAN moved atoms by up to 0.07 Å. That took 1 step for the vacancy and 1 step for the saddle.", "Of 24 candidate hops, the potential has a finished band for 16. The search dropped 1 of the 24 beforehand, for lying over about 8 eV halfway or for sliding to another resting place. With no correction for the cell's size, it has the limiting hop's top at 1.48 eV. The lowest hops that this calculation left to the potential are one from O2 to O1, of 2.73 Å, with its top at 0.30 eV; one from O2 to O3, of 2.73 Å, at 0.34 eV; one from O2 to O3, of 2.70 Å, at 0.35 eV. Those with no finished band include one from O3 to O3, of 3.84 Å, whose roughly relaxed middle lies at 2.21 eV.", "The easiest path, which crosses the crystal in the (1 0 −2) plane, takes 1.36 eV, by a calculation that rests partly on structures which only the potential relaxed.", "In the supercell the potential has 1.43 eV for the saddle that limits its own easiest path, and on the same structures, with no atom moved, a second potential, PET-OMat, has 1.70 eV."]}, "run_times": {"this_property": ["The learned potential PET-MAD, relaxations and nudged elastic bands for a vacancy's hops, then single points of the smaller cell in PET-OMat (79 atoms, at least 16 paths, minima and saddles relaxed again with 319 atoms): 29 min on 16 vCPUs (Intel Xeon).", "The learned potential PET-MAD, finite-difference Hessian to precondition DFT's steps, 6 runs (79 atoms): 90 s to 1.8 min each on 4 vCPUs (AMD EPYC), summing to 9.6 min.", "r²SCAN single point, 15 runs (79 atoms, 1 k-point, charged cell): 16 to 29 s each on 4 vCPUs (AMD EPYC), summing to 5.4 min.", "Together these used 8.8 vCPU-hours."]}}